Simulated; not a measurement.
{"material": "amorphous Fe₃₉Co₃₁B₂₀Al₁₀", "nominal_atomic_percent": {"Al": 10.0, "B": 20.0, "Co": 31.0, "Fe": 39.0}, "how_its_cells_were_made": "The learned potential PET-OMat-S 1.0 cooled 4 melts of about 100 atoms (starting temperature 2600 to 3000 K) at 72 to 81 K/ps, with its pressure corrected to DFT's, to 45% of their starting temperature, and then to 300 K in a few ps. VASP, in r²SCAN at one k-point, with collinear spin from a ferromagnetic start, then relaxed each glass's atoms and volume at 0 K. So fast a quench leaves more disorder than a real glass has, and the composition may really crystallise or unmix.", "cell": "Number 1 of 4. One cell's values scatter about the glass's.", "atoms_in_the_cell": {"Al": 10, "B": 20, "Co": 30, "Fe": 38}, "structure": {"method": "A learned potential's quench, relaxed in r²SCAN by VASP.", "cubic_cell_side_angstrom": 10.045, "positions_angstrom": {"Al": [[5.08, 6.0, 7.38], [7.97, 1.17, 4.16], [9.03, 3.67, 4.83], [6.51, 0.21, 0.25], [5.95, 1.12, 7.66], [3.7, 0.19, 1.23], [3.67, 2.96, 4.99], [9.36, 3.82, 8.15], [0.71, 1.66, 7.99], [0.15, 7.73, 5.07]], "B": [[8.66, 3.03, 1.06], [4.29, 6.32, 3.37], [1.3, 6.04, 2.38], [9.54, 8.62, 8.47], [2.43, 0.29, 7.46], [1.59, 8.78, 0.91], [4.05, 3.8, 1.29], [4.9, 9.7, 4.44], [6.54, 2.8, 3.42], [2.42, 8.93, 2.69], [8.23, 6.87, 0.51], [0.29, 7.36, 7.34], [8.96, 9.69, 5.61], [2.1, 3.6, 8.74], [7.08, 6.98, 7.81], [6.08, 8.38, 4.06], [7.05, 5.84, 1.51], [6.22, 4.22, 8.86], [2.32, 4.78, 5.14], [2.99, 8.57, 9.8]], "Co": [[1.16, 3.65, 6.47], [6.11, 0.08, 2.94], [7.23, 1.94, 1.76], [4.25, 5.41, 5.17], [1.97, 1.28, 5.75], [3.19, 8.46, 7.65], [0.31, 0.06, 4.07], [3.38, 0.68, 3.57], [5.16, 4.27, 3.14], [1.63, 0.05, 9.4], [0.34, 6.27, 0.63], [7.78, 4.23, 2.73], [8.83, 6.48, 2.49], [8.1, 8.48, 4.04], [6.32, 6.41, 3.41], [8.45, 4.8, 0.27], [8.97, 6.52, 8.67], [9.62, 2.08, 2.62], [4.22, 4.38, 9.29], [1.25, 2.92, 4.19], [2.85, 2.27, 0.04], [8.35, 5.99, 4.74], [5.41, 3.45, 7.1], [9.59, 8.57, 0.49], [9.1, 1.06, 0.07], [5.68, 1.74, 4.87], [9.65, 1.56, 5.86], [2.66, 7.18, 1.32], [7.56, 8.42, 9.22], [2.47, 7.05, 3.85]], "Fe": [[3.38, 2.24, 7.68], [7.61, 2.42, 6.52], [1.28, 7.72, 9.04], [7.52, 2.57, 9.14], [6.38, 6.21, 9.55], [8.36, 0.31, 7.77], [4.15, 0.33, 6.21], [0.64, 9.39, 6.91], [3.12, 4.59, 7.14], [0.19, 4.28, 2.17], [6.87, 8.02, 1.68], [2.32, 9.07, 4.97], [5.18, 2.24, 9.78], [4.39, 7.84, 5.41], [2.85, 4.76, 3.04], [9.77, 5.61, 6.5], [5.7, 8.58, 7.69], [1.07, 0.53, 1.77], [4.84, 2.14, 2.26], [6.68, 9.68, 5.7], [7.46, 5.03, 7.27], [2.22, 4.76, 0.67], [6.51, 4.29, 5.09], [3.39, 6.54, 9.12], [4.78, 5.99, 1.34], [2.35, 2.55, 2.25], [4.44, 8.27, 2.76], [6.56, 7.03, 5.72], [0.53, 2.93, 0.18], [4.94, 8.24, 0.15], [0.66, 5.44, 4.27], [0.52, 8.08, 2.64], [1.2, 5.43, 8.52], [6.2, 4.0, 0.92], [2.16, 6.68, 6.39], [8.55, 9.89, 2.09], [8.42, 8.03, 6.76], [4.08, 0.2, 8.88]]}}, "density": {"method": "The volume that VASP's r²SCAN gave after the learned potential's quench.", "known_error": "Against 31 measured amorphous metals it was 3% high on average, and its root-mean-square error in a change was 9%.", "g_per_cm3": 7.17}}